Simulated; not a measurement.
{"formula": "Sr4Bi2O", "space_group": "I4mm", "property": "spontaneous polarisation and its reversal", "method": {"name": "r²SCAN+rVV10, by the Berry phase along a path from a relaxed non-polar structure, at 0 K", "program": "The DFT code, with our own scripts for that structure, the path, the branch and the barrier", "known_error": "In our tests on 22 ferroelectric phases, the polarisation at 0 K was typically 28% from the one measured at finite temperature and usually too high, by half or more in all five with barriers under 5 meV per atom. At worst it was 6.6 times the measured one in SrBi₂Ta₂O₉ and 3.5 times in Sn₂P₂S₆, or 1.9 and 2.3 times other published values, which we took up only after seeing those misses. No measurement tests the barrier or the field."}, "notes": ["The polarisation is the change from the reference, a non-polar structure halfway to the reversed crystal, on the one branch that the Berry phase follows over 5 points of a path from there to the crystal, which are interpolated and not relaxed. It is the charge that this route carries, and one that moves other atoms, or turns whole molecules, can give another size or the opposite sign.", "The reference was relaxed with its symmetry held, and is given with its own axes, origin and order of sites.", "The shifts of the crystal's sites run from the reference to the crystal, and are measured from the mean of the O atoms.", "Where a cation has a lone pair, as Pb, Bi and Sn can, r²SCAN can greatly overstate the polar distortion, as it did in PbTiO₃ and Sn₂P₂S₆.", "The values leave out spin–orbit coupling.", "The remaining notes are on the crystal's structure and ground state.", "Without spin–orbit coupling, the gap in r²SCAN+rVV10 of a compound of Pb, Bi or Po can be far wider than the real one, as it is in PbTe and Bi₂Te₃.", "With spin–orbit coupling a gap in r²SCAN+rVV10 is usually too narrow, so it needn't be nearer the real one than the gap without."], "caution": "Some of these results are doubtful; see the notes after them.", "structure": {"cell": {"a": 4.995, "c": 17.521}, "sites": [["Sr", "2a", 0, 0, 0], ["Sr", "2a", 0, 0, 0.3353], ["Sr", "4b", 0, 0.5, 0.1631], ["Bi", "2a", 0, 0, 0.5253], ["Bi", "2a", 0, 0, 0.8028], ["O", "2a", 0, 0, 0.1549]], "relaxed_in": "r²SCAN+rVV10", "starting_structure": "a calculated one from the Materials Project"}, "values": {"spontaneous_polarisation_μC_per_cm2": 4.7, "switching_barrier_upper_bound_meV_per_atom": 0.2, "polar_well_depth_upper_bound_meV_per_atom": 0.2, "ideal_switching_field_upper_bound_MV_per_cm": null, "its_components_along_the_axes_μC_per_cm2": {"c": 4.8}, "quanta_between_branches_μC_per_cm2": {"c": 128}, "shifts_along_the_polarisation_Å": {"Sr1": 0.21, "Sr2": 0.24, "Sr3": 0.14, "Bi1": 0.17, "Bi2": 0.16, "O": 0.0}, "reference_band_gap_eV": 1.22, "reference_energy_above_the_crystal_meV_per_atom": 0.2, "reference_structure": {"space_group": "I4/mmm", "cell": {"a": 5, "c": 17.446}, "sites": [["Sr", "4c", 0, 0.5, 0], ["Sr", "4e", 0, 0, 0.1669], ["Bi", "4e", 0, 0, 0.361], ["O", "2a", 0, 0, 0]]}}, "ground_state": {"method": "r²SCAN+rVV10", "program": "dft", "energy_above_hull_meV_per_atom": 0, "magnetic_order": "none"}, "notes_on_the_results": {"notes": ["The energy hardly changes along the path, so the calculation can't tell whether the crystal is polar at all.", "No switching field is given, since that needs a clear barrier, and a polarisation that is sizeable and grows steadily all along the path.", "The path has a gap at every point that was calculated.", "The search went on to far references, which take a large shear, or a shift of over 1.2 Å for some atom or 0.56 Å as a root mean square, but any that DFT was given couldn't be relaxed, or changed too far as it relaxed."]}, "run_times": {"this_property": ["r²SCAN+rVV10 relaxation (7 atoms, 75 k-points, 4 steps): 9 s on 4 vCPUs (AMD EPYC).", "r²SCAN+rVV10 relaxation, 6 runs (7 atoms): from 12 s (160 k-points, 5 steps) to 23 s (48 k-points, 20 steps) on 16 vCPUs (AMD EPYC), summing to 1.7 min.", "r²SCAN+rVV10 single point (7 atoms, 243 k-points): 11 s on 4 vCPUs (AMD EPYC).", "r²SCAN+rVV10 single point with band energies, 6 runs (7 atoms, 75 k-points): from 5 s (bands at 6 k-points) to 9 s (bands at 50 k-points) on 4 vCPUs (AMD EPYC), summing to 42 s.", "r²SCAN+rVV10 single point with Berry-phase polarisation, 5 runs (7 atoms, 7×7×7 k-mesh): 41 to 51 s each on 4 vCPUs (AMD EPYC), summing to 4.0 min.", "The learned potential PET-OMat, screening of polarisation-switching paths (7 atoms, 2 paths): 14 s on 4 vCPUs (AMD EPYC).", "Together these used 48 vCPU-minutes."]}}